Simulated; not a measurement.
{"formula": "C13H17NO3S3", "space_group": "P-1", "property": "relaxed structure and formation energy", "method": {"name": "r²SCAN+rVV10", "program": "dft", "known_error": "On molecular and organic crystals with hydrogen in our tests, none with a Hubbard U, it put 14 formation energies 0.1 eV per atom below their measured enthalpies, and made volumes 5% too small, on average. Its competing phases and elements may have used any of our builds. Put on one zero, their energies agreed within 0.13 meV per atom in nine of ten, but about one magnetic run in fifty ended in another state."}, "notes": ["The hull is built from a list of measured and predicted phases of these elements, in the same method. Most of those were relaxed by a learned potential and then loosely by DFT, which in a few left the potential's cell as it was.", "The formation energy leaves out zero-point energy, which matters with so much hydrogen, and in our tests those of compounds rich in N–H bonds lay 0.06 to 0.19 eV per atom below their measured enthalpies.", "The cohesive energy is relative to free atoms, and not to free molecules.", "An organic compound can lie far above the hull and still keep, since its bonds change only over high barriers.", "The groups are judged by their atoms' distances, and leave out bonds to metals.", "A label such as C1 counts that element's sites, in the structure's order.", "The formation energy is relative to graphite, H₂ molecules, O₂ molecules, N₂ molecules and orthorhombic S₈.", "Our list of phases has no other structure of this formula, so none was compared.", "In a crystal of molecules, the gap in r²SCAN+rVV10 was typically 35 to 45% narrower than by G₀W₀ in our tests."], "values": {"formation_energy_eV_per_atom": -0.208, "energy_above_hull_meV_per_atom": 173, "cohesive_energy_eV_per_atom": 4.6, "band_gap_eV": 2.59, "gap_is_direct": false, "least_direct_gap_eV": 2.6, "density_g_per_cm3": 1.57, "volume_Å3_per_atom": 9.46, "magnetic_order": "none", "covalent_groups_of_non_metals_per_formula_unit": {"C13H17NO3S3": 1}, "dimensions_of_bonding": 0, "is_polar": false, "nearest_neighbours_Å": {"H–O": 0.98, "H–N": 1.02, "C–H": 1.08, "C–C": 1.38, "O–S": 1.44, "C–S": 1.76}, "neighbours": {"C1": "1 H at 1.10 Å, 1 O at 1.43 Å and 2 C at 1.52 and 1.53 Å", "C2, C6, C7 and C11": "1 H at 1.08 Å and 2 C at 1.38 to 1.40 Å (C–C–C 119 to 121°)", "C3": "3 C (2 at 1.40 and 1 at 1.49 Å)", "C4 and C13": "1 H at 1.09 Å, 2 C at 1.52 to 1.54 Å (C–C–C 110 to 112°) and 1 S at 1.83 Å", "C5 and C10": "2 H at 1.09 Å (107 to 108° apart) and 2 C at 1.52 to 1.53 Å (C–C–C 106 to 113°)", "C8": "2 C at 1.39 Å (121° apart) and 1 S at 1.76 Å", "C9": "3 H (2 at 1.09 and 1 at 1.10 Å) and 1 C at 1.49 Å", "C12": "1 H at 1.09 Å, 1 N at 1.47 Å and 2 C at 1.53 and 1.54 Å", "H1, H2, H3, H4, H5, H6, H8, H9, H11, H12, H13, H14, H15, H16 and H17": "1 C at 1.08 to 1.10 Å", "H7": "1 O at 0.98 Å, facing 1 O at 1.78 Å (O–H···O 178°)", "H10": "1 N at 1.02 Å, facing 1 O at 2.21 Å (N–H···O 137°)", "O1": "1 H at 0.98 Å and 1 C at 1.43 Å", "O2 and O3": "1 S at 1.44 to 1.45 Å", "N": "1 H at 1.02 Å, 1 C at 1.47 Å and 1 S at 1.62 Å (C–N–S 121°)", "S1 and S3": "1 C at 1.83 Å and 1 S at 2.12 Å (C–S–S 95°)", "S2": "2 O at 1.44 and 1.45 Å (119° apart), 1 N at 1.62 Å and 1 C at 1.76 Å"}, "lowest_mixture_of_other_formulas": [{"formula": "C", "share_of_atoms": 0.304}, {"formula": "H2O", "space_group": "R-3", "share_of_atoms": 0.243, "formation_energy_eV_per_atom": -1.067, "structure_is_from": "the Materials Project"}, {"formula": "CH4", "space_group": "I-43m", "share_of_atoms": 0.236, "formation_energy_eV_per_atom": -0.258, "structure_is_from": "the Materials Project"}, {"formula": "(NH4)2S5", "space_group": "P2_1/c", "share_of_atoms": 0.203, "formation_energy_eV_per_atom": -0.3, "structure_is_from": "the Materials Project"}, {"formula": "S", "share_of_atoms": 0.013}], "energy_above_that_mixture_meV_per_atom": 173}, "structure": {"cell": {"a": 6.281, "b": 10.308, "c": 11.204, "alpha": 99.05, "beta": 97.81, "gamma": 98.08}, "sites": [["C", "2i", 0.0221, 0.2235, 0.4662], ["C", "2i", 0.0035, 0.4067, 0.8565], ["C", "2i", 0.0333, 0.2331, 0.9778], ["C", "2i", 0.0872, 0.7928, 0.6675], ["C", "2i", 0.1402, 0.8161, 0.4513], ["C", "2i", 0.1279, 0.3423, 0.932], ["C", "2i", 0.1923, 0.8065, 0.0501], ["C", "2i", 0.2203, 0.6382, 0.174], ["C", "2i", 0.1744, 0.1588, 0.0509], ["C", "2i", 0.2673, 0.7086, 0.6765], ["C", "2i", 0.3198, 0.7436, 0.1267], ["C", "2i", 0.3456, 0.7526, 0.4694], ["C", "2i", 0.4378, 0.7659, 0.606], ["H", "2i", 0.0341, 0.2328, 0.2752], ["H", "2i", 0.0607, 0.7907, 0.3557], ["H", "2i", 0.0791, 0.4903, 0.8207], ["H", "2i", 0.1495, 0.1607, 0.4713], ["H", "2i", 0.0792, 0.0887, 0.0946], ["H", "2i", 0.1893, 0.9242, 0.4714], ["H", "2i", 0.2189, 0.3705, 0.5778], ["H", "2i", 0.2688, 0.8889, 0.013], ["H", "2i", 0.2019, 0.6046, 0.6358], ["H", "2i", 0.1809, 0.5501, 0.4319], ["H", "2i", 0.2647, 0.1015, 0.9907], ["H", "2i", 0.3023, 0.3763, 0.9553], ["H", "2i", 0.2934, 0.2268, 0.121], ["H", "2i", 0.3384, 0.7123, 0.7716], ["H", "2i", 0.4944, 0.7761, 0.1505], ["H", "2i", 0.4696, 0.8031, 0.4251], ["H", "2i", 0.4176, 0.2815, 0.3834], ["O", "2i", 0.1186, 0.361, 0.5011], ["O", "2i", 0.3024, 0.4219, 0.2499], ["O", "2i", 0.4011, 0.3815, 0.7165], ["N", "2i", 0.3117, 0.6102, 0.4142], ["S", "2i", 0.2153, 0.9655, 0.7284], ["S", "2i", 0.3719, 0.5638, 0.2797], ["S", "2i", 0.4771, 0.0594, 0.3214]], "relaxed_in": "r²SCAN+rVV10", "before_relaxation": {"source": "a measured one from the Crystallography Open Database", "space_group": "P-1", "cell": {"a": 6.688, "b": 10.74, "c": 12.092, "alpha": 99.61, "beta": 99.7, "gamma": 97.75}, "sites": [["C", "2i", 0.0205, 0.2219, 0.4681], ["C", "2i", 0.024, 0.4124, 0.8494], ["C", "2i", 0.0668, 0.2454, 0.9668], ["C", "2i", 0.0907, 0.7911, 0.6604], ["C", "2i", 0.1332, 0.8176, 0.4545], ["C", "2i", 0.1501, 0.3516, 0.9231], ["C", "2i", 0.1505, 0.7967, 0.062], ["C", "2i", 0.1927, 0.6348, 0.1815], ["C", "2i", 0.21, 0.1761, 0.0424], ["C", "2i", 0.265, 0.7061, 0.6665], ["C", "2i", 0.2811, 0.7383, 0.1361], ["C", "2i", 0.3325, 0.7526, 0.4702], ["C", "2i", 0.4271, 0.7633, 0.6019], ["H", "2i", 0.0098, 0.2369, 0.2947], ["H", "2i", 0.0633, 0.7939, 0.3751], ["H", "2i", 0.0813, 0.4818, 0.8215], ["H", "2i", 0.1267, 0.1673, 0.4709], ["H", "2i", 0.132, 0.1321, 0.0883], ["H", "2i", 0.1744, 0.9099, 0.4724], ["H", "2i", 0.2074, 0.3655, 0.5638], ["H", "2i", 0.2082, 0.8639, 0.0317], ["H", "2i", 0.2088, 0.6178, 0.6304], ["H", "2i", 0.243, 0.555, 0.4468], ["H", "2i", 0.2666, 0.1154, 0.9942], ["H", "2i", 0.2908, 0.3821, 0.9433], ["H", "2i", 0.3197, 0.2381, 0.0914], ["H", "2i", 0.3275, 0.7086, 0.7455], ["H", "2i", 0.4222, 0.7674, 0.1545], ["H", "2i", 0.4355, 0.7987, 0.4362], ["H", "2i", 0.4552, 0.2821, 0.3909], ["O", "2i", 0.1203, 0.3578, 0.5055], ["O", "2i", 0.2885, 0.4236, 0.2558], ["O", "2i", 0.4321, 0.3788, 0.7106], ["N", "2i", 0.2946, 0.6117, 0.4123], ["S", "2i", 0.2204, 0.961, 0.7253], ["S", "2i", 0.3503, 0.5646, 0.2847], ["S", "2i", 0.486, 0.0633, 0.3243]]}}, "measured": ["Measured at an unlisted temperature: a = 6.688 Å, b = 10.740 Å, c = 12.092 Å, α = 99.61°, β = 99.70° and γ = 97.75° (Journal of the American Chemical Society, 2005; COD 4111929). The relaxed volume is 15.9% smaller. In the measured cell, the relaxed fractional coordinates put the farthest atom 0.57 Å from its measured place. One S atom's nearest N in the measured crystal lies at 1.66 Å, and in the relaxed one those two lie 1.62 Å apart. One C atom's 2 nearest C in the measured crystal lie at a mean of 1.43 Å, and in the relaxed one the same atoms lie at a mean of 1.39 Å. Either the calculation or the measurement may be at fault, since published coordinates are often much less sure than the cell."], "notes_on_the_results": {"notes": ["DFT reaches this structure both by itself and after a learned potential has taken the relaxation's first steps. No distortion of lower symmetry was looked for, except any that an order of spins or orbitals brings, so the crystal may be unstable against one.", "Its volume ends 16% smaller and its cell's c ends 7% shorter than in the measured structure from which it began. The calculation leaves out thermal and zero-point expansion.", "The strongest bonds, judged by their lengths, form separate C₁₃H₁₇O₃NS₃ groups, and the shortest contact between those is H–O at 1.78 Å. Between atoms other than H it is O–O at 2.75 Å.", "No moments survive from a start with parallel spins.", "The band gap is indirect, from the zone-boundary point k = (0, 0.5, −0.5) to the zone-boundary point k = (0.5, 0, −0.5). The least direct gap lies at the zone-boundary point k = (0.5, 0, −0.5). Here k is in the reciprocal axes of the conventional cell."]}, "run_times": {"relaxation_and_ground_state": ["The learned potential PET-MAD, first guess at the structure, which DFT may not use (74 atoms): 31 s on 4 vCPUs (Intel Xeon).", "r²SCAN+rVV10 single point, 2 runs (74 atoms, 16 k-points, spin-polarised): 15 to 17 s each on 16 vCPUs (AMD EPYC).", "r²SCAN+rVV10 relaxation, 4 runs (74 atoms): from 8 s (12 k-points, 2 steps) to 38 s (16 k-points, 14 steps) on 16 vCPUs (AMD EPYC), summing to 92 s.", "r²SCAN+rVV10 single point with band energies, 3 runs (74 atoms, 16 k-points): from 14 s (bands at 30 k-points) to 42 s (bands at 87 k-points) on 16 vCPUs, summing to 80 s.", "Together these used 56 vCPU-minutes."]}}